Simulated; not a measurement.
{"formula": "CrRuIr2", "space_group": "Pmm2", "property": "electric field gradients and quadrupole couplings", "method": {"name": "r²SCAN", "program": "dft", "known_error": "These runs use the DFT code's usual PAW data, as the ground state did."}, "notes": ["The gradients are for atoms at rest. Vzz is the tensor's principal value of largest size. A coupling is the size of eQVzz/h, for the isotope's tabulated quadrupole moment Q (Stone, IAEA, INDC(NDS)-0833, 2021). A site's number counts its element's sites in the structure's order.", "Spin–orbit coupling is left out, which can move the gradients at and beside Ir. In our tests it moved some heavy elements' by next to nothing, and Bi's in Bi₂Se₃ by over half.", "The gradients are those of the magnetic state, whose order, uneven filling of the orbitals or slight distortion can give a site a gradient or an asymmetry that the structure's symmetry forbids. Where it makes a site's atoms differ, the largest is given. An NQR line leaves out the hyperfine field of that order, which would split it.", "The remaining notes are on the crystal's structure and ground state.", "r²SCAN puts the magnetic metals Cr, Fe and Co too low in energy beside many of their compounds, so one that has been made can seem unstable, most of all where that element is among its competing phases.", "r²SCAN can give a metal moments that are too large, or that the real one lacks, and can choose the wrong order."], "caution": "Some of these results are doubtful; see the notes after them.", "values": {"sites": {"Cr": {"Vzz_1e21_V_per_m2": -0.63, "asymmetry": 0.69, "isotope": "53Cr", "quadrupole_coupling_size_MHz": 2.28, "highest_NQR_line_MHz": 1.23}, "Ru": {"Vzz_1e21_V_per_m2": 2.29, "asymmetry": 0.56, "isotope": "101Ru", "quadrupole_coupling_size_MHz": 25.5, "highest_NQR_line_MHz": 7.24}, "Ir1": {"Vzz_1e21_V_per_m2": -4.19, "asymmetry": 0.37, "Vzz_axis": "along b", "isotope": "191Ir", "quadrupole_coupling_size_MHz": 82.6, "highest_NQR_line_MHz": 42.2}, "Ir2": {"Vzz_1e21_V_per_m2": -5.71, "asymmetry": 0.94, "Vzz_axis": "along b", "isotope": "191Ir", "quadrupole_coupling_size_MHz": 113, "highest_NQR_line_MHz": 64.1}}}, "structure": {"cell": {"a": 2.705, "b": 4.314, "c": 4.664}, "sites": [["Cr", "1a", 0, 0, 0], ["Ru", "1b", 0, 0.5, 0.3311], ["Ir", "1c", 0.5, 0, 0.4928], ["Ir", "1d", 0.5, 0.5, 0.8339]], "relaxed_in": "r²SCAN", "starting_structure": "a calculated one from the Alexandria database"}, "ground_state": {"method": "r²SCAN", "program": "dft", "energy_above_hull_meV_per_atom": 2, "magnetic_order": "antiferromagnetic"}, "notes_on_the_results": {"notes": ["By Löwdin's projections in the DFT code, Ir1's d orbitals hold 7.86 electrons, and dxy + dx²−y² − (dxz + dyz)/2 − dz² is +0.09, with z along the axis of Vzz; Ir2's d orbitals hold 7.86 electrons, and dxy + dx²−y² − (dxz + dyz)/2 − dz² is −0.09, with z along the axis of Vzz. These counts move charge from anions to cations, so they compare only between sites with like neighbours, and to about 0.03 electron. A positive imbalance makes Vzz more positive, but uneven p orbitals, which aren't counted, often outweigh it.", "The gradient at Ir1 and Ir2 is less sure than the known error says.", "At Cr and Ru, a coarser mesh of k-points may change the gradient by up to a quarter, or by 0.04 × 10²¹ V/m² where it is small.", "Where the asymmetry is near 1, Vzz's sign and axis say little."]}, "run_times": {"this_property": ["r²SCAN single point with electric field gradients (8 atoms, 3,510 k-points, spin-polarised): 2.5 min on 16 vCPUs (Intel Xeon).", "r²SCAN single point with electric field gradients on a coarser k-mesh as a check (8 atoms, 1,728 k-points, spin-polarised): 88 s on 16 vCPUs (Intel Xeon).", "r²SCAN single point (8 atoms, 864 k-points, spin-polarised): 34 s on 16 vCPUs (AMD EPYC).", "Together these used 73 vCPU-minutes."]}}